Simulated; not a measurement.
{"formula": "C8H11N3O4", "space_group": "P2_1", "property": "relaxed structure and formation energy", "method": {"name": "r²SCAN+rVV10", "program": "dft", "known_error": "On molecular and organic crystals with hydrogen in our tests, none with a Hubbard U, it put 14 formation energies 0.1 eV per atom below their measured enthalpies, and made volumes 5% too small, on average. Its competing phases and elements may have used any of our builds. Put on one zero, their energies agreed within 0.13 meV per atom in nine of ten, but about one magnetic run in fifty ended in another state."}, "notes": ["The hull is built from a list of measured and predicted phases of these elements, in the same method. Most of those were relaxed by a learned potential and then loosely by DFT, which in a few left the potential's cell as it was.", "The formation energy leaves out zero-point energy, which matters with so much hydrogen, and in our tests those of compounds rich in N–H bonds lay 0.06 to 0.19 eV per atom below their measured enthalpies.", "The cohesive energy is relative to free atoms, and not to free molecules.", "An organic compound can lie far above the hull and still keep, since its bonds change only over high barriers.", "The groups are judged by their atoms' distances, and leave out bonds to metals.", "A label such as C1 counts that element's sites, in the structure's order.", "The formation energy is relative to graphite, H₂ molecules, O₂ molecules and N₂ molecules.", "Our list of phases has no other structure of this formula, so none was compared.", "In a crystal of molecules, the gap in r²SCAN+rVV10 was typically 35 to 45% narrower than by G₀W₀ in our tests."], "values": {"formation_energy_eV_per_atom": -0.451, "energy_above_hull_meV_per_atom": 138, "cohesive_energy_eV_per_atom": 4.8, "band_gap_eV": 3.14, "gap_is_direct": false, "least_direct_gap_eV": 3.24, "density_g_per_cm3": 1.61, "volume_Å3_per_atom": 8.45, "magnetic_order": "none", "covalent_groups_of_non_metals_per_formula_unit": {"C3H3O4": 1, "C5H8N3": 1}, "dimensions_of_bonding": 0, "is_polar": true, "nearest_neighbours_Å": {"H–N": 1.01, "H–O": 1.06, "C–H": 1.08, "C–O": 1.23, "C–N": 1.34}, "neighbours": {"C1 and C6": "2 O at 1.23 to 1.30 Å (122 to 125° apart) and 1 C at 1.50 to 1.52 Å", "C2 and C4": "1 H at 1.08 Å, 1 N at 1.34 to 1.35 Å and 1 C at 1.37 to 1.38 Å (N–C–C 120 to 122°)", "C3": "2 H at 1.10 Å (106° apart) and 2 C at 1.50 and 1.52 Å (C–C–C 118°)", "C5": "1 H at 1.08 Å and 2 C at 1.37 and 1.41 Å (C–C–C 121°)", "C7 and C8": "1 N at 1.34 to 1.37 Å and 2 C at 1.38 to 1.43 Å", "H1": "1 N at 1.04 Å, facing 1 O at 1.71 Å (N–H···O 174°)", "H2, H3, H5, H6 and H7": "1 C at 1.08 to 1.10 Å", "H4": "1 O at 1.06 Å, facing 1 O at 1.42 Å (O–H···O 160°)", "H8, H10 and H11": "1 N at 1.01 to 1.02 Å, facing 1 O at 1.83 to 2.00 Å (N–H···O 153 to 176°)", "H9": "1 N at 1.01 Å, facing 1 O at 2.05 Å (N–H···O 153°)", "O1, O3 and O4": "1 C at 1.23 to 1.27 Å", "O2": "1 H at 1.06 Å and 1 C at 1.30 Å", "N1": "1 H at 1.04 Å and 2 C at 1.34 and 1.35 Å (C–N–C 122°)", "N2 and N3": "2 H at 1.01 to 1.02 Å (115 to 118° apart) and 1 C at 1.34 to 1.37 Å"}, "lowest_mixture_of_other_formulas": [{"formula": "NH4CH2O2N", "space_group": "Ibam", "share_of_atoms": 0.423, "formation_energy_eV_per_atom": -0.731, "structure_is_from": "the Materials Project"}, {"formula": "(NH4)2CO3·H2O", "space_group": "Pnma", "share_of_atoms": 0.327, "formation_energy_eV_per_atom": -0.855, "structure_is_from": "OQMD"}, {"formula": "C", "share_of_atoms": 0.25}], "energy_above_that_mixture_meV_per_atom": 138}, "structure": {"cell": {"a": 8.323, "b": 5.181, "c": 10.427, "beta": 102.2}, "sites": [["C", "2a", 0.1182, 0, 0.1978], ["C", "2a", 0.1443, 0.0314, 0.6394], ["C", "2a", 0.216, 0.8011, 0.1423], ["C", "2a", 0.2205, 0.1957, 0.8539], ["C", "2a", 0.2391, 0.2139, 0.5954], ["C", "2a", 0.3057, 0.5961, 0.2347], ["C", "2a", 0.322, 0.3798, 0.8176], ["C", "2a", 0.3321, 0.392, 0.6824], ["H", "2a", 0.0643, 0.8874, 0.7996], ["H", "2a", 0.0717, 0.8891, 0.5765], ["H", "2a", 0.1334, 0.7062, 0.06], ["H", "2a", 0.1823, 0.8097, 0.3538], ["H", "2a", 0.2014, 0.1833, 0.9533], ["H", "2a", 0.2437, 0.2214, 0.4926], ["H", "2a", 0.308, 0.9026, 0.0999], ["H", "2a", 0.3965, 0.5317, 1.0019], ["H", "2a", 0.4183, 0.5796, 0.5412], ["H", "2a", 0.4511, 0.7113, 0.8796], ["H", "2a", 0.493, 0.7049, 0.698], ["O", "2a", 0.048, 0.1763, 0.1288], ["O", "2a", 0.1109, 0.9765, 0.321], ["O", "2a", 0.2852, 0.5908, 0.3521], ["O", "2a", 0.3949, 0.4443, 0.188], ["N", "2a", 0.1372, 0.0245, 0.7666], ["N", "2a", 0.4168, 0.5377, 0.909], ["N", "2a", 0.429, 0.5646, 0.6396]], "relaxed_in": "r²SCAN+rVV10", "before_relaxation": {"source": "a measured one from the Crystallography Open Database", "space_group": "P2_1", "cell": {"a": 8.776, "b": 5.088, "c": 10.636, "beta": 101.38}, "sites": [["C", "2a", 0.1182, 0, 0.1993], ["C", "2a", 0.1413, 0.0344, 0.6426], ["C", "2a", 0.2139, 0.8004, 0.1443], ["C", "2a", 0.2206, 0.197, 0.8523], ["C", "2a", 0.2338, 0.2148, 0.5986], ["C", "2a", 0.3059, 0.599, 0.2335], ["C", "2a", 0.3189, 0.3778, 0.8156], ["C", "2a", 0.3263, 0.3894, 0.6822], ["H", "2a", 0.0802, 0.9094, 0.7948], ["H", "2a", 0.0816, 0.9181, 0.5858], ["H", "2a", 0.1444, 0.7054, 0.0774], ["H", "2a", 0.174, 0.8345, 0.345], ["H", "2a", 0.2107, 0.1912, 0.9377], ["H", "2a", 0.2351, 0.2215, 0.5114], ["H", "2a", 0.2865, 0.8957, 0.1034], ["H", "2a", 0.4078, 0.5255, 0.983], ["H", "2a", 0.4208, 0.5659, 0.558], ["H", "2a", 0.4717, 0.6495, 0.8775], ["H", "2a", 0.4747, 0.6682, 0.6906], ["O", "2a", 0.047, 0.1702, 0.1303], ["O", "2a", 0.1154, 0.9812, 0.3205], ["O", "2a", 0.2898, 0.6025, 0.3511], ["O", "2a", 0.3907, 0.4466, 0.1904], ["N", "2a", 0.137, 0.0256, 0.7675], ["N", "2a", 0.4109, 0.5374, 0.9029], ["N", "2a", 0.4182, 0.5616, 0.6384]]}}, "measured": ["Measured at an unlisted temperature: a = 8.776 Å, b = 5.088 Å, c = 10.636 Å and β = 101.38° (Thapa et al., Acta Crystallographica E, 2013; COD 2237788). The relaxed volume is 5.6% smaller. In the measured cell, the relaxed fractional coordinates put every atom but H within 0.10 Å of its measured place, and every H within 0.37 Å. A measured place of H is often rough, above all where it was found with X-rays, which hardly see H and put it too near the atom that it is bonded to."], "notes_on_the_results": {"notes": ["DFT reaches this structure both by itself and after a learned potential has taken the relaxation's first steps. No distortion of lower symmetry was looked for, except any that an order of spins or orbitals brings, so the crystal may be unstable against one.", "Its volume ends 6% smaller than in the measured structure from which it began. The calculation leaves out thermal and zero-point expansion.", "The strongest bonds, judged by their lengths, form separate C₅H₈N₃ and C₃H₃O₄ groups, and the shortest contact between those is H–O at 1.71 Å. Between atoms other than H it is O–N at 2.74 Å.", "No moments survive from a start with parallel spins.", "The band gap is indirect, from Γ to a point near k = (0, 0.47, 0). The least direct gap lies at a point near k = (0, 0.4, 0). Here k is in the reciprocal axes of the conventional cell."]}, "run_times": {"relaxation_and_ground_state": ["The learned potential PET-MAD, first guess at the structure, which DFT may not use (52 atoms): 23 s on 4 vCPUs (Intel Xeon).", "r²SCAN+rVV10 single point, 2 runs (52 atoms, 24 k-points, spin-polarised): 17 to 18 s each on 16 vCPUs (AMD EPYC).", "r²SCAN+rVV10 relaxation, 4 runs (52 atoms): from 20 s (18 k-points, 6 steps) to 29 s (24 k-points, 12 steps) on 16 vCPUs (AMD EPYC), summing to 98 s.", "r²SCAN+rVV10 single point with band energies, 6 runs (52 atoms, 24 k-points): from 12 s (bands at 20 k-points) to 27 s (bands at 72 k-points) on 16 vCPUs (AMD EPYC), summing to 99 s.", "Together these used 63 vCPU-minutes."]}}